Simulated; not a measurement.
{"formula": "Ca2MoO4", "space_group": "Pbca", "property": "lattice thermal conductivity", "of": {"temperature_K": 300}, "method": {"name": "the phonons' Boltzmann equation with three-phonon, four-phonon and isotope scattering but none by spins, and wave-like tunnelling between branches, on forces from r²SCAN+U", "program": "The DFT code, phono3py 4.13 and FourPhonon 1.3, with our own scripts for the force constants", "known_error": "In our test of r²SCAN near 300 K on 44 crystals that are bonded in three dimensions, it lay typically 13% above single crystals' measured values and 50% above polycrystals', and one in ten was off by a factor of 2. None of those was a metal or a magnet, or held hydrogen."}, "notes": ["The crystal is taken as perfectly ordered, and any mixing of its elements on one kind of site, as in a solid solution, would usually lower the conductivity, and greatly if their masses differ widely.", "The conductivity is a mean over directions, for the perfect lattice as it is at 0 K, whether or not that survives to this temperature.", "The force constants were fitted to the forces in 50 randomly displaced supercells, with Born charges found by perturbation theory with PBEsol+U, on the crystal as relaxed in that, with a U of 4.38 eV on Mo.", "The forces are those of the antiferromagnetic state that was calculated, at 0 K. Heat that the spins carry is left out, and so is their scattering of phonons. That scattering would lower the lattice's part, above all where the spins are disordered. In our test at 300 K, MnF₂, MnO and MnTe, and NiO and Fe₂O₃ with a U, came out at 0.7 to 1.4 times their measured conductivities, but Cr₂O₃ at 3.4 times.", "The strongest bonds set the cubic forces' share, which says little of a loosely held atom.", "The carriers' medians are weighted by the heat that each mode carries, and that of the free path needn't be the product of the other two. These medians follow whichever modes still carry the heat, so more scattering can raise them.", "Branches are counted from the lowest at each wavevector.", "The phonons' mesh has 189 wavevectors, and a listed mode's share of the heat is that of all its equivalent wavevectors together. The modes nearest Γ also stand for the longer waves that the mesh misses, so their shares, and those of the lowest frequencies, depend on the mesh.", "Tunnelling between branches is in the conductivity, and is left out of the shares of the heat and of the medians.", "An element's sites are numbered in the order in which the structure lists them.", "The heat capacity and the diffusivity too are the vibrations' alone.", "Wavevectors q are in the reciprocal axes of the conventional cell.", "The remaining notes are on the crystal's structure and ground state.", "The gap in r²SCAN+U may be too narrow, but a U on Mo or W can also open a gap in a crystal that is really a metal.", "r²SCAN+U can choose the wrong magnetic order, or give one to a crystal that really has none."], "structure": {"cell": {"a": 5.575, "b": 5.692, "c": 11.647}, "sites": [["Ca", "8c", 0.0089, 0.0553, 0.35], ["Mo", "4a", 0, 0, 0], ["O", "8c", 0.0875, 0.0356, 0.8334], ["O", "8c", 0.1971, 0.2103, 0.5333]], "relaxed_in": "r²SCAN+U (U = 2.7 eV on Mo)", "starting_structure": "a calculated one from the Alexandria database"}, "values": {"conductivity_W_per_m_K": 5.7, "conductivity_by_axis_W_per_m_K": {"a": 6.3, "b": 5.8, "c": 5.1}, "isotopically_pure_conductivity_W_per_m_K": 5.8, "conductivity_in_100_nm_grains_W_per_m_K": 4.2, "conductivity_by_axis_within_one_100_nm_grain_W_per_m_K": {"a": 4.5, "b": 4.4, "c": 3.8}, "frequency_below_which_heat_is_carried_in_100_nm_grains_cm-1": {"50%": 88, "90%": 242}, "percent_of_heat_by_the_lowest_three_branches_in_100_nm_grains": 45, "lattice_thermal_diffusivity_mm2_per_s": 2.3, "isochoric_heat_capacity_MJ_per_m3_K": 2.52, "heat_carriers": {"median_free_path_nm": 29, "median_speed_km_per_s": 3.3, "median_lifetime_ps": 7.6, "percent_of_heat_capacity_that_carries_half_the_heat": 0.87}, "frequency_below_which_heat_is_carried_cm-1": {"50%": 77, "90%": 216}, "percent_of_heat_by_frequency_cm-1": {"0 to 50": 30, "50 to 100": 35, "100 to 150": 15, "150 to 200": 8, "200 to 250": 5, "250 to 300": 2, "over 300": 4}, "percent_of_heat_by_branch": {"1": 17, "2": 22, "3": 16, "4": 5, "5": 13, "6": 3, "7 to 84": 24}, "modes_that_carry_the_most_heat": [{"branch": 5, "at": "q = (1/9, 1/7, 1/3)", "equivalent_wavevectors": 8, "frequency_cm-1": 100, "speed_km_per_s": 6.2, "lifetime_ps": 7.6, "percent_of_heat": 3.9}, {"branch": 3, "at": "q = (1/9, 0, 0)", "equivalent_wavevectors": 2, "frequency_cm-1": 44, "speed_km_per_s": 6.4, "lifetime_ps": 29, "percent_of_heat": 3.6}, {"branch": 3, "at": "q = (1/9, 1/7, 0)", "equivalent_wavevectors": 4, "frequency_cm-1": 75, "speed_km_per_s": 6.4, "lifetime_ps": 11, "percent_of_heat": 3.3}, {"branch": 1, "at": "q = (1/9, 0, 0)", "equivalent_wavevectors": 2, "frequency_cm-1": 23, "speed_km_per_s": 3.5, "lifetime_ps": 75, "percent_of_heat": 2.9}, {"branch": 3, "at": "q = (0, 1/7, 0)", "equivalent_wavevectors": 2, "frequency_cm-1": 53, "speed_km_per_s": 6.1, "lifetime_ps": 16, "percent_of_heat": 2.7}, {"branch": 2, "at": "q = (1/9, 1/7, 0)", "equivalent_wavevectors": 4, "frequency_cm-1": 41, "speed_km_per_s": 3.8, "lifetime_ps": 26, "percent_of_heat": 2.6}, {"branch": 5, "at": "q = (1/9, 0, 1/3)", "equivalent_wavevectors": 4, "frequency_cm-1": 80, "speed_km_per_s": 6.3, "lifetime_ps": 8.3, "percent_of_heat": 2.6}, {"branch": 5, "at": "q = (0, 1/7, 1/3)", "equivalent_wavevectors": 4, "frequency_cm-1": 88, "speed_km_per_s": 5.9, "lifetime_ps": 9.4, "percent_of_heat": 2.6}], "heat_capacity_weighted_anharmonic_linewidth_percent_of_frequency": 2.0, "cubic_forces_at_classical_thermal_displacements_percent_of_harmonic": 16, "four_phonon_percent_of_heat_carrying_phonons_scattering": 5, "tunnelling_percent_of_conductivity": 11}, "ground_state": {"method": "r²SCAN+U", "program": "dft", "energy_above_hull_meV_per_atom": 22, "magnetic_order": "antiferromagnetic"}, "notes_on_the_results": {"notes": ["The conductivity would be 5% higher without four-phonon scattering, and unchanged in the relaxation-time approximation.", "Our own correction for the longest sound waves, which phono3py's mesh samples poorly, gives 14% of the conductivity.", "The grains' walls are taken to scatter every phonon. The conductivity in grains includes 0.62 W/(m K) of tunnelling, which was calculated again with the walls' scattering added to the modes' widths. The values by axis within one grain include tunnelling.", "Tunnelling isn't calculated again for the mean values without four-phonon scattering and with one isotope of each element, but is held at 0.62 W/(m K).", "By the fitted force constants, the lowest optical mode at Γ is 82 cm⁻¹, moving the atoms mostly along b, with 53% of its kinetic energy on Mo, 24% on O (17% on O2) and 23% on Ca; and the lowest mode of the waves that double the cell, at q = (0, 0, 1/2), is 52 cm⁻¹, moving the atoms mostly along b, with 43% of its kinetic energy on Mo, 32% on Ca and 25% on O (14% on O2 and 11% on O1). A mode can be low because its atoms are heavy, so these shares needn't show which atom is held most loosely.", "A separate calculation of its harmonic spectrum, by frozen waves, found no imaginary mode at its own wavevectors."]}, "run_times": {"this_property": ["Drawing of randomly displaced supercells: 2 s on 4 vCPUs (AMD EPYC).", "r²SCAN+U single point, 54 runs (spin-polarised): from 59 s (84 atoms, 2×2×2 k-mesh) to 7.1 min (140 atoms, 8 k-points) on 16 vCPUs (AMD EPYC), summing to 2.2 h.", "PBEsol+U single point, 2 runs (28 atoms, 24 k-points, spin-polarised): 28 to 34 s each on 4 vCPUs (AMD EPYC).", "PBEsol+U single point (28 atoms, 100 k-points, spin-polarised): 29 s on 16 vCPUs (AMD EPYC).", "PBEsol+U search for the lowest filling of the orbitals (28 atoms, 8 k-points, spin-polarised, light settings): 1.7 min on 4 vCPUs (AMD EPYC).", "PBEsol+U relaxation (28 atoms, 24 k-points, spin-polarised, 7 steps): 27 s on 16 vCPUs (AMD EPYC).", "PBEsol+U single point with band energies, 2 runs (28 atoms, 100 k-points, spin-polarised): 24 s (bands at 10 k-points) and 47 s (bands at 77 k-points) on 16 vCPUs (AMD EPYC).", "PBEsol+U DFPT permittivity and Born charges with their ground state (28 atoms, 48 k-points, 192-point k-mesh for the field's response in a reduced basis, spin-polarised): 8.8 min on 16 vCPUs (AMD EPYC).", "phono3py and FourPhonon, phonon Boltzmann transport with three-phonon scattering and randomly sampled four-phonon processes, after a fit of force constants to given forces (28 atoms, 189 three-phonon q-points): 5.9 min on 16 vCPUs (AMD EPYC).", "Together these used 40 vCPU-hours."]}}